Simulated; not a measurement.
{"formula": "Y2NiRh3Ga4", "space_group": "P-4m2", "property": "plasma frequency and Fermi velocity", "method": {"name": "r²SCAN", "program": "The DFT code and BoltzTraP2 26.3.1", "known_error": "In our tests on 28 metals, its plasma frequencies missed the measured ones by 13% in the median and were mostly too high, most of all in the magnets Fe and FeSn, at 1.7 and 2.6 times the measured."}, "notes": ["BoltzTraP2 interpolated the bands from 765 irreducible k-points. The sums over the Fermi surface are at 300 K, without spin–orbit coupling. The plasma frequency is Drude's, unscreened. All electrons are taken to have one mean free path λ, which isn't calculated. Correlations that make electrons heavier are left out."], "values": {"plasma_frequency_eV": 4.51, "rms_fermi_velocity_1e5_m_per_s": 5.46, "resistivity_times_mean_free_path_1e-16_ohm_m2": 13.6, "lowest_plasma_frequency_eV": 3.73, "highest_plasma_frequency_eV": 4.85, "resistivity_times_mean_free_path_along_best_axis_1e-16_ohm_m2": 11.2, "resistivity_times_mean_free_path_along_worst_axis_1e-16_ohm_m2": 23.6}, "structure": {"cell": {"a": 4.092, "c": 10.331}, "sites": [["Y", "2g", 0, 0.5, 0.2432], ["Ni", "1a", 0, 0, 0], ["Rh", "1b", 0.5, 0.5, 0], ["Rh", "2g", 0, 0.5, 0.6373], ["Ga", "1c", 0.5, 0.5, 0.5], ["Ga", "1d", 0, 0, 0.5], ["Ga", "2g", 0, 0.5, 0.8748]], "relaxed_in": "r²SCAN", "starting_structure": "a calculated one from the Alexandria database"}, "ground_state": {"method": "r²SCAN", "program": "dft", "energy_above_hull_meV_per_atom": 39, "magnetic_order": "none"}, "notes_on_the_results": {"notes": ["The plasma frequency is 4.85 eV in the ab plane and 3.73 along c, with a root mean square of 4.51. On their own k-mesh, these sums have 0.45 states per eV and atom at the Fermi level.", "The resistivity times λ is 11.2 × 10⁻¹⁶ Ω m² in the ab plane and 23.6 along c, with a harmonic mean of 13.6."]}, "run_times": {"this_property": ["r²SCAN single point with band energies (10 atoms, 256 k-points, bands at 50 k-points): 23 s on 4 vCPUs (AMD EPYC).", "r²SCAN single point with band energies, 6 runs (10 atoms, 256 k-points): from 13 s (bands at 126 k-points) to 33 s (bands at 765 k-points) on 16 vCPUs (AMD EPYC), summing to 2.1 min.", "BoltzTraP2, band interpolation and Boltzmann transport, 4 runs (10 atoms, 10 bands): from 6 s (126 irreducible k-points) to 13 s (765 irreducible k-points) on 4 vCPUs (AMD EPYC), summing to 34 s.", "Together these used 38 vCPU-minutes."]}}